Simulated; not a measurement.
{"formula": "LiCa2C3H", "space_group": "P4/mbm", "property": "elastic stiffness", "method": {"name": "r²SCAN, from the stresses under strains of about 1% with the atoms relaxed, at 0 K", "program": "dft", "known_error": "In our tests of r²SCAN on semiconductors and insulators without moments, the bulk modulus was typically 6% from the measured one (167 crystals), and the shear modulus 4%, mostly too high (57)."}, "notes": ["The constants are the independent ones, in Voigt's notation, with x along a and y in the plane of a and b.", "The first three moduli are a polycrystal's, as Hill's means of Reuss's and Voigt's bounds, and they give the sound speeds and the Debye temperature. The hydrostatic bulk modulus is a single crystal's, in the limit of zero pressure. The minimum conductivity is Cahill's estimate of what vibrations alone would carry in the same solid fully disordered, at high temperature, and isn't the crystal's.", "An elastically stable crystal can still have unstable vibrations.", "The remaining notes are on the crystal's structure and ground state.", "The gap in r²SCAN is typically 20 to 30% too narrow, by our tests."], "structure": {"cell": {"a": 6.792, "c": 3.75}, "sites": [["Li", "2a", 0, 0, 0], ["Ca", "4h", 0.1815, 0.6815, 0.5], ["C", "2d", 0, 0.5, 0], ["C", "4g", 0.3624, 0.8624, 0], ["H", "2b", 0, 0, 0.5]], "relaxed_in": "r²SCAN", "starting_structure": "a measured one from the Crystallography Open Database"}, "values": {"bulk_modulus_GPa": 79.5, "shear_modulus_GPa": 44.2, "young_modulus_GPa": 112, "poisson_ratio": 0.27, "elastically_stable": true, "elastic_constants_GPa": {"C11": 125, "C12": 57.0, "C13": 41.4, "C33": 194, "C44": 27.3, "C66": 92.1}, "density_g_per_cm3": 2.38, "hydrostatic_bulk_modulus_GPa": 78.7, "bulk_modulus_bounds_GPa": [78.7, 80.3], "shear_modulus_bounds_GPa": [38.9, 49.6], "universal_anisotropy_index": 1.4, "bulk_over_shear_modulus": 1.8, "young_moduli_along_x_y_z_GPa": [96.0, 96.0, 175], "linear_compressibilities_along_x_y_z_per_TPa": [4.79, 4.79, 3.12], "longitudinal_sound_speed_km_per_s": 7.62, "transverse_sound_speed_km_per_s": 4.31, "mean_sound_speed_km_per_s": 4.79, "debye_temperature_K": 617, "minimum_lattice_thermal_conductivity_W_per_m_K": 1.7}, "ground_state": {"method": "r²SCAN", "program": "dft", "energy_above_hull_meV_per_atom": 0, "magnetic_order": "none"}, "run_times": {"this_property": ["r²SCAN relaxation in a fixed cell for the elastic constants, 4 runs (14 atoms, 108 k-points, 4 steps): 9 to 11 s each on 16 vCPUs (AMD EPYC), summing to 40 s.", "r²SCAN relaxation in a fixed cell for the elastic constants (14 atoms, 108 k-points, 2 steps): 17 s on 4 vCPUs (AMD EPYC).", "Together these used 12 vCPU-minutes."]}}